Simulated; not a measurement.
{"formula": "YZn2Al", "space_group": "Cmcm", "property": "optical response and colour of a metal", "method": {"name": "r²SCAN", "program": "dft", "known_error": "In our tests on 21 metals, its reflectance near 633 nm missed the measured one by 4 percentage points in the median, but by 19 to 28 in copper, TiN and AuAl₂, and in an earlier test by 38 in VN."}, "notes": ["The spectrum is that of independent particles, without local fields or spin–orbit coupling. The free electrons' damping isn't calculated, but taken as 0.1 eV. The transitions between bands are smeared by 0.1 eV, and their lifetimes, which would smooth peaks and dips, are left out.", "A reflectance is a flat surface's at normal incidence, and the colour is that of its mirror reflection in daylight. They and ε are means over polarisations. The film is free-standing and has that mean ε, and the sunlight is AM1.5G. The sphere is far smaller than the wavelength, and a value for a range is a mean over photon energy. The dip is the lowest clear local minimum from 390 to 750 nm, and its place is only rough.", "The lowest plasmon is taken as the first energy at which ε₁ rises through zero with an ε₂ under 2, or under 5 if that zero is sharp. The strongest peak of energy loss can lie far higher. Over 8 eV ε₁ often grazes zero, so the plasmon can be many eV wide, and another zero could have counted. Its energy hasn't been tested against measurement."], "caution": "The crystal's structure or ground state is in some doubt; see the notes after the results.", "values": {"unscreened_plasma_energy_of_free_electrons_eV": 4.59, "least_unscreened_plasma_energy_over_polarisations_eV": 4.46, "polarisation_of_plasmon_and_onset": "none, as they are those of the mean ε", "lowest_plasmon_eV": 13.32, "interband_onset_eV": null, "reflectance_percent": {"450 nm": 49, "550 nm": 46, "633 nm": 45, "650 nm": 49}, "permittivity_at_633_nm": {"ε1": -2.0, "ε2": 10}, "dip_in_reflectance": {"wavelength_nm": 600, "reflectance_percent": 40}, "interband_ε2": {"0.5 eV": 67, "0.75 eV": 48, "1 eV": 36, "1.25 eV": 25, "1.5 eV": 19, "2 eV": 9.8, "3 eV": 14, "5 eV": 7.6}, "plasmonic_quality_−ε1/ε2_at_633_nm": 0.19, "colour_CIELAB": {"L*": 73, "a*": -3, "b*": -5, "C*": 6}, "sunlight_absorbed_by_an_opaque_piece_percent": 39, "daylight_through_a_10_nm_film_percent": 32, "width_of_hyperbolic_range_eV": 0.0, "absorption_of_a_small_sphere_in_water_um2_per_um3": {"400 to 700 nm": 18, "700 to 1350 nm": 5.9}, "mean_interband_ε2_from_800_to_2500_nm": 37}, "structure": {"cell": {"a": 4.03, "b": 18.091, "c": 4.235}, "sites": [["Y", "4c", 0, 0.1071, 0.25], ["Zn", "4c", 0, 0.4682, 0.25], ["Zn", "4c", 0, 0.7474, 0.25], ["Al", "4c", 0, 0.332, 0.25]], "relaxed_in": "r²SCAN", "starting_structure": "a calculated one from the Alexandria database"}, "ground_state": {"method": "r²SCAN", "program": "dft", "energy_above_hull_meV_per_atom": 59, "magnetic_order": "none"}, "notes_on_the_results": {"notes": ["The free electrons' plasma energy is 4.59 eV (4.8 along a, 4.5 along b and 4.5 along c). The mean ε₁ first rises through zero at 2.02 eV, but with an ε₂ of 10 that is too damped to count as a plasmon. The lowest zero that is sharp, or has little loss, is the plasmon at 13.32 eV.", "Up to 8 eV, the mean ε₂ of the transitions between bands has a local peak of 17 at 2.4 eV. It is already over 1 at 0.3 eV, the lowest energy that is looked at, so no onset is given. A clear window, in which it stays under 1 just above the plasmon, is looked for only where the plasmon lies under 5 eV.", "At 633 nm, by axis, ε is −2.9 + 11i along a, 0.81 + 6.3i along b and −3.8 + 14i along c. Depending on the polarisation, it reflects 50% along a, 32% along b and 54% along c, a contrast of 22 points.", "Between 0.5 and 5 eV, a small sphere of it in water absorbs with its most prominent peak at 1.85 eV, where its cross-section for each volume is 20 μm² per μm³ and ε is −2.6 + 6.0i for the polarisation that absorbs most. By 5 eV that cross-section has risen further, to 64. The sphere's plasmon needs ε₁ near −3.5 and a small ε₂.", "From 2.42 eV to 3.53 eV, ε₁ is negative for one polarisation and positive for another, and that is the widest of several such stretches. But to count as hyperbolic it has to be larger in size than ε₂ in both, and no such range is 0.05 eV wide. Within that stretch it comes nearest at 2.54 eV, where ε is −3.5 + 17i along a, 3.0 + 15i along b and −1.3 + 17i along c.", "The remaining notes are on the crystal's structure and ground state.", "Another structure of this formula, one from Alexandria in space group Cmcm too but with its atoms arranged differently, lies 54 meV per atom below the crystal."]}, "run_times": {"this_property": ["r²SCAN single point with independent-particle optics (8 atoms, 432 k-points, 95 bands, k·p interpolation between the k-points): 85 s on 4 vCPUs (Intel Xeon)."]}}